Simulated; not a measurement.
{"material": "Hf0.5Zr0.5O2 with Ce on 12.5% of the cation sites, as a (001) film at 0% biaxial strain", "series": ["Hf0.5Zr0.5O2 with n Ce on cation sites, in a cell of 32 formula units, as a (001) film at 0% strain: the number n changes", "Hf0.5Zr0.5O2 with 4 X on cation sites, in a cell of 32 formula units, as a (001) film at 0% strain: the element X changes", "Fluorite oxides with 4 Ce on cation sites, in a cell of 32 formula units, as a (001) film at 0% strain: the host changes", "Hf0.5Zr0.5O2 with 4 Ce on cation sites, in a cell of 32 formula units, as a (001) film: the strain changes"], "method": "Plane-wave PAW DFT in our DFT code, with static nuclei, in a neutral periodic cell of 32 formula units, Hf14Zr14Ce4O64. Structures were searched with the learned potential PET-MAD, which also proposed the steps, and relaxed on r²SCAN+rVV10's forces at the k-point (¼, ¼, ¼). Values in r²SCAN, PBEsol and LDA are each relaxed again in that functional, on its own lattice, and HSE06's are single points on the r²SCAN+rVV10 structures. Energies, gaps and charges are taken on four k-points that include Γ, after a search for lower electronic states, which also tries spin in the main method, and in the others if the gap is narrow. A gap is between the last filled and the first empty level there, a defect's included. The smooth cutoff is centred at 570 eV, or 510 eV in HSE06. The film is a bulk cell with no surfaces, whose plane is held at this strain from the same composition's stress-free polar phase (positive is tensile). It can stretch and shear out of that plane. The polar phase's long axis is a, its polar and spacer layers alternate along b, and its polar axis is c. Space groups are those of the pure oxides. The starting state was tested for a plateau by relaxing its atoms further, towards 0.001 eV/Å, and then its cell if they moved, and any fall of over 0.5 meV per formula unit was kept. The reversed states and any minimum on a route weren't tested so. The cations are in one fixed quasi-random arrangement. VASP 6.6.1 repeated the r²SCAN+rVV10 points at (¼, ¼, ¼) and 600 eV. Coordinations are Hoppe's effective ones, with their weighted bond lengths. The dopants' and vacancies' sites aren't searched again in the reversed state, so it can differ in energy. Uniform reversal is a climbing elastic band on which the rows of anions along c are held in step, as is the ions' net shift along a and b. The atoms are otherwise free. A barrier is its top over the starting state. That top wasn't tested for a second unstable direction, so a lower way may lie beside it. The polarisation is half the charge that a reversal moves along c, by Berry phases. Those phases, and the images' and the reversed state's energies, are at (¼, ¼, ¼). The steepest slope is the field along c at which the band's own path would run downhill throughout. Nothing is relaxed in a field, so it only estimates the intrinsic coercive field. Real films switch by nuclei and moving walls, at lower fields. The free path holds no atoms, and its barrier depends on the cell's size. It was searched with PET-MAD, on which its way between the saddles rests. The other methods have only the saddle that is highest in the main one.", "known_errors": ["The checks against measurements give mean differences, for r²SCAN+rVV10 unless another method is named. Our marks were set beforehand. A value's is in brackets, and changes between compositions or stresses have to be within 50% of their size, with 80% going the right way.", "The polarisation by the tetragonal route, against spontaneous ones inferred from Y-doped HfO2 films: 12% off on 3 values (mark 20%). This met our marks.", "That polarisation, against √3 times the remanent one of (111) HfO2 films with Ce, Y or Zr: 2.1 times as large on 5 values (mark 20%); the changes are 46% off; 2 of 2 go the right way. This missed our marks. A remanent value counts only the part of a film that is polar and switches.", "The steepest slope of a uniform reversal's energy against its polarisation, on the route where it's least, against the coercive fields along c of (111) HfO2 films with Ce, Y or Zr: 7.7 times as large on 5 values (mark 50%). This missed our marks. Films switch by nuclei and moving walls.", "Barriers have no measured values. Other dopants weren't checked, nor the effects of vacancies or strain.", "VASP's r²SCAN+rVV10 differs by 4% on 22 barriers (of 74 meV per formula unit on average).", "In undoped crystals, on 24 barriers (of 106 meV per formula unit on average), the differences from the RPA are 5% for r²SCAN+rVV10, 7% for r²SCAN, 5% for PBEsol, 9% for LDA and 12% for HSE06.", "The free path is searched twice, the second time harder, and the lower sound one is kept. ", "Our DFT code warns that the Berry phases' mesh is coarse, but 2×2×4 k-points changed 15 polarisations by 0.3% at most.", "Another quasi-random arrangement of the dopants changed 48 uniform barriers by 11% on average, and 37 meV per formula unit at most."], "starting_state": {"r²SCAN+rVV10": {"a_b_c_A": [5.289, 5.093, 5.123], "angles_deg": [89.5, 90.0, 90.0], "volume_per_cation_site_A3": 34.5, "by_element": {"Ce": {"coordination": 6.8, "bond_A": 2.27, "bader_charge_e": 2.41}, "Hf": {"coordination": 6.8, "bond_A": 2.137, "bader_charge_e": 2.73}, "Zr": {"coordination": 6.7, "bond_A": 2.149, "bader_charge_e": 2.69}, "O": {"coordination": 3.4, "bond_A": 2.153, "bader_charge_e": -1.34}}, "mean_anion_shifts_from_fluorite_A": {"tetragonal_along_a": 0.343, "polar_along_c": 0.266, "antipolar_along_c": 0.267}, "mean_stress_in_the_plane_GPa": 0.0}, "gap_eV": {"r²SCAN+rVV10": 2.3, "HSE06": 3.88}}, "uniform_reversal": {"by the tetragonal structure": {"motion": "The threefold oxygens go back through their fluorite sites, and the same layers end polar.", "barrier_meV_per_formula_unit": {"r²SCAN+rVV10": 42.3, "r²SCAN": 43.6, "PBEsol": 38.3, "LDA": 33.6, "HSE06": 41.2, "r²SCAN+rVV10 in VASP": 44.3}, "polarisation_uC_per_cm2": {"r²SCAN+rVV10": 48.2, "r²SCAN": 46.2, "PBEsol": 48.3, "LDA": 49.8}, "steepest_slope_as_a_field_there_and_back_MV_per_cm": {"r²SCAN+rVV10": [10.2, 9.6], "r²SCAN": [10.0, 9.7], "PBEsol": [9.3, 8.9], "LDA": [9.1, 8.3]}, "reversed_state's_energy_meV_per_formula_unit": {"r²SCAN+rVV10": 3.5, "r²SCAN": 3.5, "PBEsol": 3.5, "LDA": 3.7}, "r²SCAN+rVV10": {"tetragonal_minimum": "yes", "anions'_mean_travel_against_the_cations_A": 0.534, "effective_charge_of_an_anion_over_that_travel_e": -1.94, "images": {"charge_switched_uC_per_cm2": [0.0, 6.3, 12.9, 20.6, 30.6, 37.4, 46.9, 58.0, 66.1, 75.8, 83.2, 89.9, 96.4], "energy_meV_per_formula_unit": [0.0, 5.6, 19.1, 34.0, 40.5, 38.6, 35.9, 39.4, 42.1, 35.7, 22.0, 9.0, 3.5], "largest_force_left_eV_per_A": 0.04}}, "top": {"r²SCAN+rVV10": {"a_b_c_A": [5.289, 5.093, 5.123], "angles_deg": [90.5, 90.1, 90.0], "volume_per_cation_site_A3": 34.5, "by_element": {"Ce": {"coordination": 7.2, "bond_A": 2.288, "bader_charge_e": 2.42}, "Hf": {"coordination": 6.2, "bond_A": 2.126, "bader_charge_e": 2.73}, "Zr": {"coordination": 6.4, "bond_A": 2.146, "bader_charge_e": 2.69}, "O": {"coordination": 3.2, "bond_A": 2.151, "bader_charge_e": -1.34}}, "mean_anion_shifts_from_fluorite_A": {"tetragonal_along_a": 0.288, "polar_along_c": -0.093, "antipolar_along_c": -0.072}, "mean_stress_in_the_plane_GPa": 0.3}, "gap_eV": {"r²SCAN+rVV10": 2.5, "HSE06": 4.02}}}, "with the layers changing roles": {"motion": "The spacer layers turn polar as the polar ones turn into spacers. Halfway is the Pbcn structure, or the tetragonal one where the antipolar shift vanishes.", "barrier_meV_per_formula_unit": {"r²SCAN+rVV10": 41.5, "r²SCAN": 42.0, "PBEsol": 37.6, "LDA": 32.7, "HSE06": 40.1, "r²SCAN+rVV10 in VASP": 43.5}, "polarisation_uC_per_cm2": {"r²SCAN+rVV10": 48.1, "r²SCAN": 46.0, "PBEsol": 48.0, "LDA": 49.5}, "steepest_slope_as_a_field_there_and_back_MV_per_cm": {"r²SCAN+rVV10": [10.4, 9.0], "r²SCAN": [10.2, 8.7], "LDA": [9.1, 7.7]}, "reversed_state's_energy_meV_per_formula_unit": {"r²SCAN+rVV10": 5.3, "r²SCAN": 5.1, "PBEsol": 4.8, "LDA": 5.3}, "no_field": "In PBEsol the band takes another way, or is too irregular for one.", "antipolar_shift_near_halfway_A": {"r²SCAN+rVV10": 0.01, "r²SCAN": 0.0, "PBEsol": 0.01, "LDA": 0.01}, "r²SCAN+rVV10": {"anions'_mean_travel_against_the_cations_A": 0.533, "effective_charge_of_an_anion_over_that_travel_e": -1.94, "images": {"charge_switched_uC_per_cm2": [0.0, 8.3, 18.3, 31.3, 38.7, 45.9, 46.3, 47.4, 46.8, 51.9, 58.2, 65.2, 78.5, 87.9, 96.1], "energy_meV_per_formula_unit": [0.0, 9.3, 30.6, 41.4, 39.6, 37.7, 37.8, 37.6, 37.6, 37.8, 39.6, 41.3, 30.9, 13.4, 5.3], "largest_force_left_eV_per_A": 0.03}}, "top": {"r²SCAN+rVV10": {"a_b_c_A": [5.289, 5.093, 5.12], "angles_deg": [89.6, 89.6, 90.0], "volume_per_cation_site_A3": 34.47, "by_element": {"Ce": {"coordination": 7.2, "bond_A": 2.287, "bader_charge_e": 2.42}, "Hf": {"coordination": 6.3, "bond_A": 2.128, "bader_charge_e": 2.73}, "Zr": {"coordination": 6.3, "bond_A": 2.144, "bader_charge_e": 2.69}, "O": {"coordination": 3.2, "bond_A": 2.151, "bader_charge_e": -1.34}}, "mean_anion_shifts_from_fluorite_A": {"tetragonal_along_a": 0.287, "polar_along_c": 0.085, "antipolar_along_c": 0.067}, "mean_stress_in_the_plane_GPa": 0.2}, "gap_eV": {"r²SCAN+rVV10": 2.53, "HSE06": 4.05}}}, "across the cation planes": {"motion": "The threefold oxygens go on through a plane of cations, by the Pbcm structure. That moves charge the opposite way to the other two routes.", "barrier_meV_per_formula_unit": {"r²SCAN+rVV10": 147.4, "r²SCAN": 160.4, "PBEsol": 151.5, "LDA": 149.2, "HSE06": 179.3, "r²SCAN+rVV10 in VASP": 149.7}, "polarisation_uC_per_cm2": {"r²SCAN+rVV10": 71.0, "r²SCAN": 72.4, "PBEsol": 71.4, "LDA": 71.8}, "steepest_slope_as_a_field_there_and_back_MV_per_cm": {"r²SCAN+rVV10": [14.5, 14.4], "r²SCAN": [15.4, 15.4], "PBEsol": [15.1, 15.2], "LDA": [15.8, 16.1]}, "reversed_state's_energy_meV_per_formula_unit": {"r²SCAN+rVV10": 0.0, "r²SCAN": 0.1, "PBEsol": 0.1, "LDA": 0.1}, "r²SCAN+rVV10": {"anions'_mean_travel_against_the_cations_A": 0.749, "effective_charge_of_an_anion_over_that_travel_e": -2.04, "images": {"charge_switched_uC_per_cm2": [0.0, 8.3, 18.7, 32.9, 50.7, 70.8, 91.1, 109.2, 123.5, 133.9, 142.1], "energy_meV_per_formula_unit": [0.0, 8.4, 34.6, 78.0, 125.8, 147.2, 125.9, 77.7, 34.1, 8.2, 0.0], "largest_force_left_eV_per_A": 0.05}}, "top": {"r²SCAN+rVV10": {"a_b_c_A": [5.289, 5.093, 5.007], "angles_deg": [89.6, 90.1, 90.0], "volume_per_cation_site_A3": 33.71, "by_element": {"Ce": {"coordination": 6.7, "bond_A": 2.278, "bader_charge_e": 2.4}, "Hf": {"coordination": 6.1, "bond_A": 2.114, "bader_charge_e": 2.72}, "Zr": {"coordination": 6.2, "bond_A": 2.136, "bader_charge_e": 2.67}, "O": {"coordination": 3.0, "bond_A": 2.126, "bader_charge_e": -1.33}}, "mean_anion_shifts_from_fluorite_A": {"tetragonal_along_a": 0.371, "polar_along_c": 0.624, "antipolar_along_c": 0.625}, "mean_stress_in_the_plane_GPa": 0.6}, "gap_eV": {"r²SCAN+rVV10": 2.24, "HSE06": 3.81}}}}, "easiest_uniform_route": {"r²SCAN+rVV10": "with the layers changing roles or by the tetragonal structure (within 2 meV)", "r²SCAN": "with the layers changing roles or by the tetragonal structure (within 2 meV)", "PBEsol": "with the layers changing roles or by the tetragonal structure (within 2 meV)", "LDA": "with the layers changing roles or by the tetragonal structure (within 2 meV)", "HSE06": "with the layers changing roles or by the tetragonal structure (within 2 meV)", "r²SCAN+rVV10 in VASP": "with the layers changing roles or by the tetragonal structure (within 2 meV)"}, "lowest_free_path_found": {"search": "PET-MAD relaxed 14 paths, towards 3 reversed states. The one that was kept, by its r²SCAN+rVV10 top, began as the route with the layers changing roles, taken as a moving front. It has 2 high summits in PET-MAD, of which r²SCAN+rVV10 refined 1.", "barrier_meV_per_formula_unit": {"r²SCAN+rVV10": 38.4, "r²SCAN": 37.0, "PBEsol": 34.5, "LDA": 28.1, "HSE06": 38.7, "r²SCAN+rVV10 in VASP": 40.5}, "r²SCAN+rVV10": {"barrier_eV_per_cell": 1.23, "barrier_over_the_lowest_uniform_one": 0.93, "rows_of_oxygen_at_the_top": {"under a fifth of the way": 4, "on their way": 4, "over four fifths of the way": 8}}, "top": {"r²SCAN+rVV10": {"a_b_c_A": [5.289, 5.093, 5.119], "angles_deg": [89.1, 89.8, 90.0], "volume_per_cation_site_A3": 34.47, "by_element": {"Ce": {"coordination": 7.3, "bond_A": 2.293, "bader_charge_e": 2.42}, "Hf": {"coordination": 6.2, "bond_A": 2.127, "bader_charge_e": 2.73}, "Zr": {"coordination": 6.4, "bond_A": 2.148, "bader_charge_e": 2.69}, "O": {"coordination": 3.2, "bond_A": 2.153, "bader_charge_e": -1.34}}, "mean_anion_shifts_from_fluorite_A": {"tetragonal_along_a": 0.283, "polar_along_c": -0.073, "antipolar_along_c": 0.054}, "mean_stress_in_the_plane_GPa": 0.5}, "gap_eV": {"r²SCAN+rVV10": 2.52, "HSE06": 4.03}}}, "changes": {"from": "Hf0.5Zr0.5O2 with Ce on 12.5% of the cation sites, stress-free", "the barrier to uniform reversal by the tetragonal structure, in meV per formula unit": {"r²SCAN+rVV10": 1.7, "r²SCAN": -3.2, "PBEsol": 1.9, "HSE06": 1.7, "methods_agree_on_the_sign": "too close to tell among these, but there is no value in LDA", "note": "The other case's record lists a doubt on this."}, "the barrier to uniform reversal with the layers changing roles, in meV per formula unit": "Not compared, as the two cases' bands pass by different structures halfway.", "the barrier to uniform reversal across the cation planes, in meV per formula unit": {"r²SCAN+rVV10": 2.7, "r²SCAN": 3.4, "PBEsol": 2.7, "LDA": 2.5, "HSE06": 3.2, "methods_agree_on_the_sign": "yes"}, "the barrier on the lowest free path found, in meV per formula unit": {"r²SCAN+rVV10": 0.6, "PBEsol": 0.7, "LDA": 0.1, "methods_agree_on_the_sign": "too close to tell", "note": "In the other case the free path's top may not be its true saddle."}, "the polarisation that reverses by the tetragonal structure, in μC/cm²": {"r²SCAN+rVV10": -0.3, "r²SCAN": -0.2, "PBEsol": -0.2, "LDA": -0.3, "methods_agree_on_the_sign": "too close to tell"}, "the polarisation that reverses across the cation planes, in μC/cm²": {"r²SCAN+rVV10": 0.3, "r²SCAN": 0.3, "PBEsol": 0.3, "LDA": 0.4, "methods_agree_on_the_sign": "too close to tell"}}, "r²SCAN+rVV10_structure_at_the_top_with_the_layers_changing_roles": {"cell_A": [[10.577, 0.0, 0.0], [0.0, 10.186, 0.0], [0.066, 0.075, 10.239]], "fractional_positions": {"Ce": "0.0005 0.9998 0.0155; 0.2477 0.4988 0.2635; 0.5039 0.5014 0.5151; 0.4980 0.7551 0.7700", "Hf": "0.0039 0.9996 0.5107; 0.9936 0.2483 0.7570; 0.0035 0.5029 0.5144; 0.9925 0.7425 0.2623; 0.2576 0.2454 0.5108; 0.2567 0.7538 0.5161; 0.4939 0.2459 0.2550; 0.4937 0.2455 0.7618; 0.5038 0.4966 0.0131; 0.4961 0.7508 0.2592; 0.7469 0.0031 0.7571; 0.7593 0.2530 0.0125; 0.7559 0.2494 0.5118; 0.7558 0.7457 0.0092", "Zr": "0.9946 0.2515 0.2693; 0.0028 0.5015 0.0107; 0.9957 0.7477 0.7585; 0.2463 0.0002 0.2643; 0.2418 0.0069 0.7615; 0.2528 0.2488 0.0070; 0.2426 0.5066 0.7614; 0.2528 0.7506 0.0162; 0.5079 0.0070 0.0119; 0.5065 0.0053 0.5083; 0.7438 0.0079 0.2594; 0.7439 0.5072 0.2603; 0.7484 0.4990 0.7640; 0.7567 0.7521 0.5087", "O": "0.1516 0.1289 0.1391; 0.0984 0.1272 0.3873; 0.1477 0.1347 0.6358; 0.1056 0.1374 0.8816; 0.0910 0.3768 0.1473; 0.1458 0.3760 0.4098; 0.0882 0.3921 0.6588; 0.1610 0.3897 0.9053; 0.1382 0.6312 0.1335; 0.0996 0.6328 0.3920; 0.1450 0.6357 0.6370; 0.0978 0.6285 0.8849; 0.0980 0.8772 0.1612; 0.1622 0.8894 0.4108; 0.0908 0.8888 0.6531; 0.1545 0.8792 0.8960; 0.3987 0.1147 0.1390; 0.3502 0.1202 0.3873; 0.4000 0.1257 0.6337; 0.3515 0.1258 0.8829; 0.3527 0.3608 0.1382; 0.3973 0.3619 0.3905; 0.3399 0.3671 0.6481; 0.4114 0.3695 0.8945; 0.4032 0.6208 0.1377; 0.3557 0.6334 0.3906; 0.3839 0.6239 0.6435; 0.3476 0.6195 0.8967; 0.3398 0.8579 0.1611; 0.4139 0.8696 0.4018; 0.3416 0.8773 0.6476; 0.3968 0.8773 0.9127; 0.6459 0.1376 0.1361; 0.5997 0.1351 0.3856; 0.6514 0.1324 0.6378; 0.6006 0.1310 0.8854; 0.5915 0.3892 0.1560; 0.6597 0.3826 0.3997; 0.5995 0.3788 0.6605; 0.6605 0.3851 0.9082; 0.6484 0.6371 0.1405; 0.6091 0.6404 0.3846; 0.6532 0.6298 0.6401; 0.6078 0.6250 0.8974; 0.5908 0.8906 0.1524; 0.6634 0.8907 0.4000; 0.6016 0.8911 0.6439; 0.6548 0.8834 0.8988; 0.8903 0.1306 0.1460; 0.8491 0.1183 0.3934; 0.9002 0.1182 0.6392; 0.8467 0.1229 0.8856; 0.8423 0.3747 0.1477; 0.9049 0.3672 0.4045; 0.8435 0.3637 0.6512; 0.9103 0.3627 0.9001; 0.8950 0.6241 0.1372; 0.8540 0.6192 0.3887; 0.8983 0.6187 0.6394; 0.8513 0.6146 0.8919; 0.8412 0.8691 0.1494; 0.9128 0.8635 0.4008; 0.8444 0.8688 0.6472; 0.8968 0.8594 0.8943"}}, "run_times": ["tighter r²SCAN+rVV10 relaxations of the phases in our DFT code, 6 runs (96 atoms): 65 to 155 s each on 8 vCPUs (AMD EPYC 9755, Intel Xeon).", "one route's r²SCAN+rVV10 relaxations and elastic bands in our DFT code, with starts and steps from PET-MAD, 3 runs (96 atoms): 744 to 1,282 s each on 8 vCPUs (AMD EPYC 9755).", "a search for paths with PET-MAD, and its r²SCAN+rVV10 saddles in our DFT code, 2 runs (96 atoms): 1,022 to 1,718 s each on 16 vCPUs (AMD EPYC 9755).", "r²SCAN+rVV10 single points in our DFT code, with a search for lower electronic states and Bader charges (96 atoms): 2,645 s on 8 vCPUs (AMD EPYC 9755).", "the phases, bands and saddle relaxed again in r²SCAN, in our DFT code, with steps from PET-MAD (96 atoms): 2,582 s on 8 vCPUs (AMD EPYC 9755).", "tighter r²SCAN relaxations of the phases in our DFT code (96 atoms): 326 s on 8 vCPUs (AMD EPYC 9755).", "r²SCAN single points in our DFT code, with a search for lower electronic states (96 atoms): 1,124 s on 8 vCPUs (AMD EPYC 9755).", "the phases, bands and saddle relaxed again in PBEsol, in our DFT code, with steps from PET-MAD (96 atoms): 1,517 s on 8 vCPUs (AMD EPYC 9755).", "tighter PBEsol relaxations of the phases in our DFT code (96 atoms): 231 s on 8 vCPUs (AMD EPYC 9755).", "PBEsol single points in our DFT code, with a search for lower electronic states (96 atoms): 527 s on 8 vCPUs (AMD EPYC 9755).", "the phases, bands and saddle relaxed again in LDA, in our DFT code, with steps from PET-MAD (96 atoms): 1,717 s on 8 vCPUs (AMD EPYC 9755).", "tighter LDA relaxations of the phases in our DFT code (96 atoms): 206 s on 8 vCPUs (AMD EPYC 9755).", "LDA single points in our DFT code, with a search for lower electronic states (96 atoms): 501 s on 8 vCPUs (AMD EPYC 9755).", "HSE06 single points in our DFT code, with a search for lower electronic states (96 atoms): 111 s on one H100.", "r²SCAN+rVV10 single points in our DFT code, with a search for lower electronic states and Berry phases (96 atoms): 2,737 s on 8 vCPUs (AMD EPYC 9755).", "r²SCAN single points in our DFT code, with a search for lower electronic states and Berry phases (96 atoms): 2,863 s on 8 vCPUs (AMD EPYC 9755).", "PBEsol single points in our DFT code, with a search for lower electronic states and Berry phases (96 atoms): 1,707 s on 8 vCPUs (AMD EPYC 9755).", "LDA single points in our DFT code, with a search for lower electronic states and Berry phases (96 atoms): 1,451 s on 8 vCPUs (AMD EPYC 9755)."]}